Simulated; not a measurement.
{"formula": "LaIr3B2", "space_group": "P6/mmm", "property": "relaxed structure and formation energy", "method": {"name": "r²SCAN", "program": "our DFT code", "known_error": "On alloys and other crystals with few anions or none in our tests, it missed measured formation enthalpies by 0.05 eV per atom and volumes by 1.5% on average."}, "notes": ["A learned potential took the relaxation's first steps, and DFT finished it. No distortion of lower symmetry was looked for, except any that an order of spins or orbitals brings, so the crystal may be unstable against one.", "The values with spin–orbit coupling rest on a further run, with no atom moved. All the others leave it out. In our tests on six compounds, our DFT code and VASP differed by 0.01 eV per atom on average in the coupling's effect on the formation energy.", "The hull is built from a list of measured and predicted phases of these elements, in the same method. Most of those were relaxed by a learned potential and then loosely by DFT, which in a few left the potential's cell as it was.", "In our tests the cohesive energies of 22 transition metals missed by 0.4 eV per atom on average, and a compound carries its elements' errors in proportion.", "The states at the Fermi level are averaged over about 0.1 eV.", "The formation energy is relative to double hcp La, fcc Ir and α-rhombohedral B.", "Our list of phases has no other structure of this formula, so none was compared."], "values": {"formation_energy_eV_per_atom": -0.707, "energy_above_hull_meV_per_atom": 41, "cohesive_energy_eV_per_atom": 6.99, "band_gap_eV": 0.0, "states_at_fermi_level_per_eV_per_atom": 0.31, "unenhanced_sommerfeld_coefficient_mJ_per_K2_per_mol_of_atoms": 0.73, "density_g_per_cm3": 14.7, "volume_Å3_per_atom": 13.88, "magnetic_order": "none", "formation_energy_with_spin_orbit_eV_per_atom": -0.686, "band_gap_with_spin_orbit_eV": 0.0, "states_at_fermi_level_with_spin_orbit_per_eV_per_atom": 0.33, "dimensions_of_bonding": 3, "is_polar": false, "nearest_neighbours_Å": {"Ir–B": 2.23, "La–La": 3.1}, "neighbours": {"La": "2 La at 3.10 Å, 12 Ir at 3.19 Å and 6 B at 3.21 Å", "Ir": "4 B at 2.23 Å, 6 Ir (4 at 2.78 and 2 at 3.10 Å) and 4 La at 3.19 Å", "B": "6 Ir at 2.23 Å and 3 La at 3.21 Å [BIr₆La₃ tricapped trigonal prism]"}, "lowest_mixture_of_other_formulas": [{"formula": "La2Ir5B4", "space_group": "Fmmm", "share_of_atoms": 0.458, "formation_energy_eV_per_atom": -0.805, "structure_is_by_analogy": true}, {"formula": "La2Ir9B6", "space_group": "P6/mmm", "share_of_atoms": 0.354, "formation_energy_eV_per_atom": -0.662, "structure_is_from": "Alexandria"}, {"formula": "La2Ir5B2", "space_group": "R-3m", "share_of_atoms": 0.188, "formation_energy_eV_per_atom": -0.771, "structure_is_by_analogy": true}], "energy_above_that_mixture_meV_per_atom": 41}, "measured": ["Measured at an unlisted temperature: a = 5.543 Å and c = 3.116 Å (Ku et al., Solid State Communications, 1980; COD 1510723). The relaxed volume is 0.5% larger.", "The measured superconducting critical temperature is 1.65 K (quoted by Buzea and Yamashita, arXiv:cond-mat/0108265, 2001).", "Measured: band gap 0 eV (CaCu5 type (hP6), a metal, no gap).", "Measured: volume 13.82 Å³/atom (diffraction)."], "structure": {"cell": {"a": 5.567, "c": 3.104}, "sites": [["La", "1a", 0, 0, 0], ["Ir", "3g", 0.5, 0, 0.5], ["B", "2c", "1/3", "2/3", 0]], "relaxed_in": "r²SCAN", "before_relaxation": {"source": "a measured one from the Crystallography Open Database", "space_group": "P6/mmm", "cell": {"a": 5.543, "c": 3.116}, "sites": [["La", "1a", 0, 0, 0], ["Ir", "3g", 0.5, 0, 0.5], ["B", "2c", "1/3", "2/3", 0]]}}, "notes_on_the_results": {"notes": ["The relaxed crystal is itself among the listed phases, one from the Materials Project, and the Materials Project or the COD lists a sample in its space group.", "No lower state came from starting with parallel spins."]}, "run_times": {"relaxation_and_ground_state": ["Our DFT code, r²SCAN single point, 5 runs (6 atoms): from 3 s (539 k-points, light settings) to 24 s (539 k-points, spin-polarised, light settings) on 4 vCPUs, summing to 73 s.", "Our DFT code, r²SCAN relaxation, 3 runs (6 atoms): from 15 s (1,296 k-points, 5 steps) to 46 s (588 k-points, spin-polarised, 12 steps) on 16 vCPUs, summing to 94 s.", "Our DFT code, r²SCAN single point with band energies (6 atoms, 637 k-points, bands at 223 k-points): 13 s on 4 vCPUs (AMD EPYC).", "Our DFT code, r²SCAN single point with density of states (6 atoms, 270 k-points, 2,160-point k-mesh for the density of states): 8 s on 4 vCPUs (AMD EPYC).", "Our DFT code, r²SCAN+SOC single point with density of states (6 atoms, 270 k-points, 2,160-point k-mesh for the density of states): 29 s on 16 vCPUs (Intel Xeon).", "Together these used 39 vCPU-minutes."]}}